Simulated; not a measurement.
{"formula": "BaGeO3", "space_group": "C2/c", "property": "point defect", "of": {"defect": "K on Ba's site", "site": ["Ba", "4c", 0.25, 0.25, 0]}, "method": {"name": "r²SCAN supercell at one k-point, searched from several starting structures in PBEsol, relaxed in VASP, given its energies by single points in our DFT code, corrected for its size, and set against HSE06's band edges", "program": "VASP 6.6.1 for the supercells' structures, with our DFT code for their energies, our DFT code for the band edges and the permittivity, and pydefect 0.10.1 for the correction", "known_error": "Twenty-four acceptors' levels were 0.26 eV from measured ones on average, and mostly too deep, and localised holes were up to 0.8 eV too deep; formation energies were 0.5 eV off for Schottky and Frenkel pairs, nearly all in halides, and a like calculation of neutral oxygen vacancies was 0.8 eV off. All those tests but the oxygen vacancies' had VASP's energies for the supercells, and not our DFT code's. The cells weren't relaxed again in our DFT code, which would usually change the energies only slightly. A capture's relaxation and emission peak are more sensitive to that."}, "notes": ["Charges from +1 to −1 were calculated, in a supercell of 90 atoms whose images lie 11.7 Å apart. There, at one mean-value k-point, away from Γ, VASP relaxed eleven defect structures with PBEsol, and then, with r²SCAN, the best at each charge that the defect held. A relaxation stops, often at its first step in the second functional, once it is predicted to gain under 4 meV more in the first or 8 meV in the second, and that gain is counted. One that runs out of steps may have up to 50 meV left. The size correction (after Kumagai and Oba) uses a static permittivity of 7.2 to 8.8 by axis. Of two sites it is on the one that is lowest at a charge of −1, by 0.01 eV in PBEsol. Its other charges were started only there, and on another site its levels may differ.", "The remaining notes are on the crystal's structure and ground state.", "The gap in r²SCAN is typically 20 to 30% too narrow, by our tests."], "caution": "Some of these results are doubtful; see the notes after them.", "values": {"host_band_gap_eV": 5.42, "stable_charges": [0, -1], "further_charges_may_be_stable": true, "transition_levels": [{"charges": "0/-1", "above_valence_band_eV": 1.54, "below_conduction_band_eV": 3.88, "kind": "hole localised at the defect"}], "formation_energy_with_fermi_level_at_valence_band_top_eV": {"0": 1.8, "-1": 3.34}, "formation_energy_with_fermi_level_in_mid_gap_eV": 0.63, "growth_for_these_energies": {"favours_the_defect": "most", "chemical_potentials_from_elements_at_0_K_eV": {"K": -2.36, "Ba": -5.63}, "in_equilibrium_with": ["O₂ gas at 1000 K and 1 bar", "solid K₂Ge₄O₉", "solid K₂GeO₃ (structure by analogy)"]}, "unpaired_electrons": {"0": 1, "-1": 0}, "capture_of_a_carrier": {"charge_before": 0, "captures": "electron", "zero_phonon_line_eV": 3.87, "relaxation_energy_eV": 1.23, "mean_phonon_energy_meV": 56, "huang_rhys_factor": 21.9, "classical_barrier_to_nonradiative_capture_eV": 1.41, "emission_peak_if_radiative_eV": 2.64, "emission_width_at_300_K_eV": 0.7}}, "structure": {"cell": {"a": 13.221, "b": 7.651, "c": 11.681, "beta": 111.69}, "sites": [["Ba", "4c", 0.25, 0.25, 0], ["Ba", "8f", 0.0869, 0.2404, 0.4993], ["Ge", "4e", 0, 0.8319, 0.25], ["Ge", "8f", 0.1243, 0.4577, 0.2468], ["O", "4e", 0, 0.3635, 0.25], ["O", "8f", 0.0479, 0.069, 0.8919], ["O", "8f", 0.1093, 0.3078, 0.7484], ["O", "8f", 0.1253, 0.409, 0.1037], ["O", "8f", 0.2212, 0.4085, 0.3885]], "relaxed_in": "r²SCAN", "starting_structure": "a calculated one from the Alexandria database"}, "ground_state": {"method": "r²SCAN", "program": "our DFT code", "energy_above_hull_meV_per_atom": 0, "magnetic_order": "none"}, "notes_on_the_results": {"notes": ["Aligned by the mean electrostatic potential, HSE06's valence-band top lies 0.79 eV below r²SCAN's, and its conduction-band bottom 0.38 eV above r²SCAN's, whose gap is 4.25 eV with the supercell's settings. Unless it is said below, a deep level stays put while those edges move, so its depth changes by that edge's shift.", "The formation energies and levels are from single points in our DFT code with r²SCAN, at the same k-point, on the structures that VASP relaxed: the perfect cell's and the defect's at charges of +1, 0 and −1, and also as the trapped hole distorts it. The elements' energies are our DFT code's too, as the chemical potentials are. The structures, the spins, the orbitals that decide which states count and the relaxation that follows a capture are VASP's. So are r²SCAN's own gap and band edges above, and the energy by which the perfect crystal traps a carrier, which therefore compares only roughly with the energies here.", "At the level (0/−1) the hole is localised on a single O (one with 2 Ba, 1 Ge and 1 K neighbours). Its energy is taken from the orbital that it empties, in the distorted cell with that orbital filled, since r²SCAN would spread it out, and moves with the valence-band top from r²SCAN to HSE06. It isn't known whether the defect can turn positive, since no starting structure put a second hole into the first one's distortion.", "At a charge of −1, it has 8 O at 2.72 to 3.06 Å, where Ba had 8 O at 2.67 to 2.88 Å. At a charge of 0 the defect has the localised hole. 86% of its orbital is on one O. The O's bond to Ge, of 1.72 Å, lengthens by 0.08 Å, its bond to K, of 2.72 Å, lengthens by 0.07 Å, and its 2 bonds to Ba, of 2.82 Å, lengthen by between 0.27 and 0.31 Å. The O moves 0.26 Å relative to those neighbours.", "At a charge of 0 the defect can capture an electron from the conduction-band bottom, which frees 3.87 eV. The atoms then move, by 3.8 amu^½ Å in mass-weighted distance, and give 1.23 eV to phonons, so the emission peaks at 2.64 eV. Of that relaxation, 0.36 eV is the correction for the cell's size, mostly for the ions' polarisation beyond it. The motion and its forces are only those within the cell. By the forces that set off that motion, the phonons' mean energy is 56 meV, and so the Huang–Rhys factor is 22. That makes the band 0.62 eV wide at half its height in the cold, and 0.70 eV at 300 K. The two states' parabolas cross 1.4 eV up, which is the classical barrier to capture without light. Any error in HSE06's gap passes into these energies. Stiff modes rule the phonons' mean energy, so the Huang–Rhys factor is a lower bound. The electron is taken from its band's edge, though by this method it first traps itself in this crystal, by 0.33 eV, which would lower the zero-phonon line by as much. In our tests in GaN, this method's emission peaks were 0.15 to 0.9 eV too low.", "By this method a hole also traps itself in the perfect crystal, by 0.85 eV, so no more than the rest of its depth binds it to the defect.", "With the Fermi level at the valence-band top, the formation energy is 2.92 eV at a charge of +1. By these runs that charge is never stable, and in a larger cell the defect may not keep it.", "O₂ is taken as no richer than at 1000 K and 1 bar, and all else is at 0 K. With the Fermi level less than 2.08 eV below the conduction-band bottom its energy is below zero, so it would form until it had pushed the Fermi level back.", "Only the nearest neighbours are listed, so longer bonds may be left out. HSE06 often makes so wide a gap too narrow, by a few tenths of an eV or, in the widest, by over 2 eV, so levels may lie further from one edge or both than is given, and one just inside the true gap may be missed. The edges' error also passes into the formation energies of charged states, and of those with a shallow or localised carrier."]}, "run_times": {"this_property": ["Our DFT code, r²SCAN single point (30 atoms, 18 k-points): 13 s on 4 vCPUs (AMD EPYC).", "Our DFT code, HSE06 single point with band energies (30 atoms, 15 k-points, bands at 1 k-point): 3.1 min on 16 vCPUs (AMD EPYC).", "Our DFT code, r²SCAN single point with band energies (30 atoms, 42 k-points, bands at 4 k-points): 9 s on 16 vCPUs (AMD EPYC).", "Our DFT code, r²SCAN DFPT Γ-point phonons, permittivity and Born charges with their ground state (30 atoms, 18 k-points, further k-points of its own for the field's response): 1.8 min on 16 vCPUs (AMD EPYC).", "pydefect, finite-size charge corrections, 18 runs: 2 to 3 s each on 4 vCPUs (AMD EPYC), summing to 46 s.", "Our DFT code, r²SCAN single point, 5 runs (90 atoms, 1 k-point): from 82 s to 5.6 min (spin-polarised) on 4 vCPUs (Intel Xeon), summing to 12 min.", "Our DFT code, r²SCAN single point with band energies (30 atoms, 42 k-points, bands at 13 k-points): 52 s on 4 vCPUs (Intel Xeon).", "Its runs, timed or not, include those on the perfect crystal, and any on an element, but not those behind its hull of competing phases."]}}